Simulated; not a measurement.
{"formula": "C9H15NO7", "space_group": "P2_1", "property": "spin–orbit splittings at the band edges", "method": {"name": "r²SCAN with spin–orbit coupling", "program": "dft", "known_error": "In our tests on 11 semiconductors with no atom heavier than tellurium, r²SCAN's split-off energies were typically 5% under the measured ones (in Carrier and Wei, arXiv:cond-mat/0403409), while its gaps are usually too narrow, and its spin splittings have had only one test against measurement (Sakano et al., arXiv:1205.3005)."}, "notes": ["The bands, and so the gap, were made self-consistent with spin–orbit coupling, with no atom moved.", "Coordinates of k are in the reciprocal axes of the conventional cell.", "The remaining notes are on the crystal's structure and ground state.", "In a crystal of molecules, the gap in r²SCAN+rVV10 was typically 35 to 45% narrower than by G₀W₀ in our tests."], "values": {"r²SCAN_gap_without_the_coupling_eV": 3.91, "r²SCAN_gap_with_the_coupling_eV": 3.91, "valence_top_at": "Γ", "conduction_bottom_at": "zone-boundary point k = (0, 0, 0.5)", "valence_spin_splitting_meV": 0, "valence_spin_splitting_coefficient_α_eV_Å": "under 0.05", "conduction_spin_splitting_meV": 0, "conduction_spin_splitting_coefficient_α_eV_Å": "under 0.05"}, "structure": {"cell": {"a": 8.514, "b": 5.897, "c": 10.701, "beta": 94.97}, "sites": [["C", "2a", 0.0604, 0, 0.2885], ["C", "2a", 0.1419, 0.0541, 0.169], ["C", "2a", 0.1666, 0.2361, 0.4722], ["C", "2a", 0.1661, 0.0304, 0.4073], ["C", "2a", 0.2206, 0.287, 0.1782], ["C", "2a", 0.266, 0.2705, 0.5801], ["C", "2a", 0.2687, 0.8596, 0.454], ["C", "2a", 0.3666, 0.0977, 0.6258], ["C", "2a", 0.369, 0.8915, 0.5622], ["H", "2a", 0.0411, 0.6129, 0.71], ["H", "2a", 0.0144, 0.8271, 0.2799], ["H", "2a", 0.0532, 0.9232, 0.8336], ["H", "2a", 0.0554, 0.0495, 0.0875], ["H", "2a", 0.0866, 0.3703, 0.4381], ["H", "2a", 0.2185, 0.7168, 0.1562], ["H", "2a", 0.2668, 0.4297, 0.6307], ["H", "2a", 0.2694, 0.6429, 0.8753], ["H", "2a", 0.2694, 0.6968, 0.4064], ["H", "2a", 0.3074, 0.1555, 0.8557], ["H", "2a", 0.3055, 0.8975, 0.0621], ["H", "2a", 0.3598, 0.8967, 0.2126], ["H", "2a", 0.4478, 0.7572, 0.5979], ["H", "2a", 0.4768, 0.2251, 0.0674], ["H", "2a", 0.4754, 0.5049, 0.2399], ["O", "2a", 0.1319, 0.4582, 0.1765], ["O", "2a", 0.1703, 0.9006, 0.8441], ["O", "2a", 0.219, 0.1134, 0.904], ["O", "2a", 0.3479, 0.5272, 0.9028], ["O", "2a", 0.3683, 0.2916, 0.1922], ["O", "2a", 0.4492, 0.6621, 0.9891], ["O", "2a", 0.4573, 0.1385, 0.7343], ["N", "2a", 0.2633, 0.8812, 0.1488]], "relaxed_in": "r²SCAN+rVV10", "starting_structure": "a measured one from the Crystallography Open Database"}, "ground_state": {"method": "r²SCAN+rVV10", "program": "dft", "energy_above_hull_meV_per_atom": 324, "magnetic_order": "none"}, "notes_on_the_results": {"notes": ["Without the coupling, neither edge is a threefold level that lies clear of the other bands, so no split-off energy is given.", "Spins at the valence edge: the band's two branches lie within 1 meV of each other. Near Γ they have no splitting that is linear in k, or one with a coefficient under 0.05 eV Å.", "Spins at the conduction edge: the band's two branches lie within 1 meV of each other. Near the zone-boundary point k = (0, 0, 0.5) they have no splitting that is linear in k, or one with a coefficient under 0.05 eV Å."]}, "run_times": {"this_property": ["r²SCAN single point, 2 runs (64 atoms): 7 s (18 k-points) and 21 s (80 k-points) on 16 vCPUs (AMD EPYC).", "r²SCAN single point with band energies, 2 runs (64 atoms, 18 k-points): 12 s (bands at 21 k-points) and 24 s (bands at 55 k-points) on 16 vCPUs (AMD EPYC).", "r²SCAN+SOC single point with band energies (64 atoms, 18 k-points, with a search for the band edges over many further k-points): 1.7 min on 16 vCPUs (AMD EPYC).", "Together these used 45 vCPU-minutes."]}}